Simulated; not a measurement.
{"material": "amorphous Ta₇₁Ti₂₃Ba₆ oxide", "nominal_atomic_percent": {"Ba": 1.82, "O": 69.65, "Ta": 21.55, "Ti": 6.98}, "how_its_cells_were_made": "The learned potential PET-MAD-S 1.6 cooled 6 melts of about 102 atoms (starting temperature 4300 to 4500 K) at 94 to 98 K/ps, with its pressure corrected to DFT's, to 45% of their starting temperature, and then to 300 K in a few ps. VASP, in r²SCAN+rVV10 without spin, then relaxed each glass's atoms and volume at 0 K. Springs kept the hot anions from pairing. So fast a quench leaves more disorder than a real glass has, and the composition may really crystallise or unmix.", "cell": "Number 2 of 6. One cell's values scatter about the glass's.", "atoms_in_the_cell": {"Ba": 2, "O": 71, "Ta": 22, "Ti": 7}, "structure": {"method": "A learned potential's quench, last relaxed in r²SCAN+rVV10 by our DFT code.", "cubic_cell_side_angstrom": 11.401, "positions_angstrom": {"Ba": [[11.1, 2.19, 0.65], [4.46, 7.48, 6.13]], "O": [[1.31, 11.0, 10.16], [9.59, 8.98, 9.64], [8.45, 5.82, 10.57], [10.62, 6.63, 3.62], [9.02, 3.79, 8.07], [7.08, 10.9, 9.85], [10.33, 11.08, 7.48], [0.73, 4.2, 2.48], [5.25, 9.87, 7.05], [8.09, 6.87, 2.8], [8.83, 0.0, 4.88], [7.71, 9.91, 2.84], [9.73, 8.96, 4.28], [5.34, 4.8, 4.64], [0.85, 5.44, 0.05], [1.97, 2.52, 4.47], [3.0, 9.62, 8.42], [0.18, 10.59, 5.22], [5.79, 1.52, 0.41], [6.61, 8.59, 9.1], [4.14, 4.79, 1.11], [3.27, 5.62, 10.0], [1.91, 6.88, 7.86], [11.27, 2.18, 8.72], [1.99, 11.4, 3.2], [8.25, 9.4, 6.9], [10.72, 8.41, 6.92], [8.24, 6.8, 8.2], [10.43, 4.15, 4.26], [4.7, 3.59, 7.72], [7.22, 1.67, 3.34], [3.88, 1.48, 2.31], [1.86, 8.53, 5.77], [2.79, 9.52, 0.9], [2.89, 4.83, 3.37], [2.59, 6.81, 1.64], [7.83, 8.97, 0.3], [10.33, 9.76, 1.31], [1.84, 7.98, 10.3], [1.11, 4.6, 8.85], [4.37, 3.1, 10.45], [8.21, 0.15, 0.79], [10.2, 0.16, 10.29], [7.87, 4.33, 3.87], [5.12, 6.95, 2.71], [6.39, 8.3, 4.67], [10.93, 6.75, 9.68], [0.37, 3.53, 6.31], [10.24, 4.12, 10.23], [3.15, 11.11, 5.4], [1.36, 5.81, 5.22], [10.02, 1.05, 2.62], [0.82, 8.8, 3.08], [6.92, 2.95, 6.15], [5.78, 7.24, 10.95], [4.52, 10.04, 10.49], [4.49, 0.93, 7.84], [1.7, 0.35, 7.67], [9.68, 4.65, 1.44], [5.36, 6.24, 8.33], [3.42, 8.94, 3.72], [2.43, 3.07, 0.81], [5.54, 3.51, 2.48], [8.41, 2.57, 11.14], [5.45, 9.06, 1.53], [6.94, 2.33, 9.17], [10.27, 7.26, 1.11], [10.77, 5.9, 7.26], [7.1, 0.51, 7.24], [4.85, 1.95, 4.83], [6.49, 4.73, 9.91]], "Ta": [[6.02, 2.05, 7.54], [6.42, 3.17, 4.33], [8.44, 0.32, 2.99], [6.81, 8.24, 2.96], [3.24, 1.24, 4.07], [0.76, 7.12, 6.47], [4.39, 2.79, 1.0], [8.34, 3.9, 9.81], [1.68, 9.94, 4.35], [9.33, 10.11, 11.24], [9.33, 5.31, 3.14], [2.13, 4.9, 1.42], [6.85, 10.15, 7.88], [3.64, 8.32, 2.02], [4.67, 4.54, 9.3], [6.08, 9.07, 10.97], [2.6, 9.66, 10.32], [11.01, 4.01, 7.92], [0.89, 4.14, 4.47], [0.09, 0.37, 8.72], [10.25, 5.88, 11.31], [9.78, 10.1, 5.81]], "Ti": [[3.35, 11.02, 7.31], [9.81, 7.63, 8.42], [1.6, 6.21, 9.66], [10.54, 8.3, 2.75], [7.23, 1.12, 10.9], [6.78, 6.68, 9.36], [4.64, 5.17, 3.0]]}}, "density": {"method": "The volume that VASP's r²SCAN+rVV10 gave after the learned potential's quench.", "known_error": "It was 4% from the measured density (root mean square) in 45 oxide glasses and dense films.", "g_per_cm3": 6.42}, "thermal_conductivity": {"method": "Calculated by the harmonic theory of Allen and Feldman, in r²SCAN+rVV10 without spin, by our plane-wave PAW DFT code. That relaxed the cell's atoms again at its volume, to 0.003 eV/Å, and found its force constants by perturbation theory, at 500 eV and Γ. They were interpolated to 4×4×4 wavevectors, with the long-ranged forces of the Born charges. A mode's diffusivity sums its couplings to the others by the heat flux, and we gave that sum's delta function a Gaussian's standard deviation of 1.1 meV, which is four spacings of the lower half of the modes. The modes have Bose–Einstein statistics, and the structure is frozen at every temperature. Anharmonicity, the long free paths of sound waves, any electrons' heat and a film's interfaces are left out.", "known_error": "It usually reads low, and it failed its check on films. For about 55 bulk oxide glasses at room temperature, it gave a median 0.8 of the measured value, and 0.65 to 1.1 for eight in ten. About a quarter of those were measured as diffusivities, which we multiplied by our own heat capacities. For 19 oxide and nitride films the median was 0.8 too, but that range was 0.5 to 1.6, and it predicted the changes between one laboratory's films no better than assuming none. In–Zn and In–Ga–Zn oxides read 0.45 to 0.75, and no oxide of Hf or Zr could be checked. Other temperatures are nearly unchecked, and the cold values can be much lower still, as Si₃N₄'s was at 100 K.", "at_300_k_w_per_m_k": 0.637, "along_x_y_and_z_at_300_k_w_per_m_k": [0.627, 0.706, 0.578], "by_temperature_w_per_m_k": {"100 K": 0.342, "150 K": 0.453, "200 K": 0.533, "250 K": 0.593, "300 K": 0.637, "400 K": 0.697, "500 K": 0.732, "600 K": 0.754}}, "dielectric_response": {"method": "Perturbation theory in r²SCAN+rVV10 by our DFT code, on a shifted 2×2×2 mesh, with the ions' part from the harmonic modes at Γ. One soft mode can dominate that part in a cell.", "known_error": "These weren't themselves checked against measurements. In 356 oxide cells both constants were a median 2% above those of a method in VASP, whose static constant erred by about 25% against measured oxides. That one was 1.6 to 1.8 times too high for five of nine films with much La or Zr, and only 0.4 to 0.6 of the four highest measured constants, those of Nb₂O₅, SrTa₂O₆, LaLuO₃ and a bismuth borate.", "electronic_dielectric_constant": 4.17, "static_dielectric_constant": 19.3, "mean_born_charges_e": {"Ba": 2.99, "O": -2.47, "Ta": 6.12, "Ti": 4.96}}, "run_times": ["r²SCAN+rVV10 relaxation, perturbation theory with a field and Allen–Feldman sums in our DFT code (102 atoms): 629 s on 16 vCPUs (AMD EPYC)."]}